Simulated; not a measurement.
{"formula": "Ta12W", "space_group": "R-3m", "property": "optical response and colour of a metal", "method": {"name": "r²SCAN", "program": "dft", "known_error": "In our tests on 21 metals, its reflectance near 633 nm missed the measured one by 4 percentage points in the median, but by 19 to 28 in copper, TiN and AuAl₂, and in an earlier test by 38 in VN."}, "notes": ["The spectrum is that of independent particles, without local fields or spin–orbit coupling. The free electrons' damping isn't calculated, but taken as 0.1 eV. The transitions between bands are smeared by 0.1 eV, and their lifetimes, which would smooth peaks and dips, are left out.", "A reflectance is a flat surface's at normal incidence, and the colour is that of its mirror reflection in daylight. They and ε are means over polarisations. The film is free-standing and has that mean ε, and the sunlight is AM1.5G. The sphere is far smaller than the wavelength, and a value for a range is a mean over photon energy.", "The lowest plasmon is taken as the first energy at which ε₁ rises through zero with an ε₂ under 2, or under 5 if that zero is sharp. The strongest peak of energy loss can lie far higher. Over 8 eV ε₁ often grazes zero, so the plasmon can be many eV wide, and another zero could have counted. Its energy hasn't been tested against measurement."], "values": {"unscreened_plasma_energy_of_free_electrons_eV": 2.56, "least_unscreened_plasma_energy_over_polarisations_eV": 2.2, "polarisation_of_plasmon_and_onset": "across c", "lowest_plasmon_eV": 21.57, "interband_onset_eV": null, "reflectance_percent": {"450 nm": 56, "550 nm": 60, "633 nm": 62, "650 nm": 62}, "permittivity_at_633_nm": {"ε1": 0.64, "ε2": 35}, "interband_ε2": {"0.5 eV": 72, "0.75 eV": 44, "1 eV": 42, "1.25 eV": 40, "1.5 eV": 42, "2 eV": 34, "3 eV": 18, "5 eV": 11}, "colour_CIELAB": {"L*": 82, "a*": 1, "b*": 4, "C*": 4}, "sunlight_absorbed_by_an_opaque_piece_percent": 39, "daylight_through_a_10_nm_film_percent": 15, "width_of_hyperbolic_range_eV": 0.0, "absorption_of_a_small_sphere_in_water_um2_per_um3": {"400 to 700 nm": 11, "700 to 1350 nm": 3.1}, "mean_interband_ε2_from_800_to_2500_nm": 44}, "structure": {"cell": {"a": 5.421, "c": 28.303}, "sites": [["Ta", "6c", 0, 0, 0.1677], ["Ta", "6c", 0, 0, 0.3522], ["Ta", "6c", 0, 0, 0.455], ["Ta", "18h", 0.1655, 0.8345, 0.7427], ["W", "3a", 0, 0, 0]], "relaxed_in": "r²SCAN", "starting_structure": "a calculated one from the Open Quantum Materials Database"}, "ground_state": {"method": "r²SCAN", "program": "dft", "energy_above_hull_meV_per_atom": 100, "magnetic_order": "none"}, "notes_on_the_results": {"notes": ["The free electrons' plasma energy is 2.56 eV (2.7 across c and 2.2 along c). The plasmon is given for light polarised across c, where the crystal conducts best. That polarisation's ε₁ first rises through zero at 0.65 eV, but with an ε₂ of 45 that is too damped to count as a plasmon. The lowest zero that is sharp, or has little loss, is the plasmon at 21.57 eV.", "For light polarised across c, the ε₂ of the transitions between bands is already over 1 at 0.3 eV, the lowest energy that is looked at, so no onset is given. A clear window, in which it stays under 1 just above the plasmon, is looked for only where the plasmon lies under 5 eV.", "At 633 nm, by axis, ε is −0.37 + 33i across c and 2.7 + 39i along c.", "The absorption of a small sphere of it in water has no strong, clear peak between 0.5 and 5 eV, but rises to 43 μm² per μm³ by 5 eV. The sphere's plasmon needs ε₁ near −3.5 and a small ε₂.", "From 4.34 eV to 6.06 eV, ε₁ is negative for one polarisation and positive for another, and that is the widest of several such stretches. But to count as hyperbolic it has to be larger in size than ε₂ in both, and no such range is 0.05 eV wide. Within that stretch it comes nearest at 5.16 eV, where ε is 2.1 + 11i across c and −2.5 + 11i along c."]}, "run_times": {"this_property": ["r²SCAN single point with independent-particle optics (13 atoms, 256 k-points, 222 bands, k·p interpolation between the k-points): 4.2 min on 4 vCPUs (Intel Xeon)."]}}